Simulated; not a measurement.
{"material": "Pd₂Ge on InAlAs₂(001)", "family": "semiconductors under one contact", "design": {"semiconductor": "InAlAs2", "face": "(001)", "contact": "Pd2Ge"}, "name": "Pd₂Ge on InAlAs₂(001)", "semiconductor": "InAlAs2", "semiconductor_face": "(001)", "contact": "Pd2Ge", "contact_structure": "Fe₂P type", "contact_space_group": "P-62m", "spin": "none, so any magnetic order is left out", "terminating_element": null, "segregated_element": null, "method": "Periodic cells of alternating semiconductor and contact, each with two interfaces and its own orientation of the contact, which takes the strain. The learned potential PET-MAD chose each cell's endings and arrangement. Our DFT code then relaxed all but the semiconductor's middle in r²SCAN (PAW, 480 eV). A barrier joins r²SCAN's Fermi level to the bulk's HSE06 band edges through the electrostatic potential in that middle, with spin–orbit coupling in the valence edge. It and the interface energy are means of the cell's two interfaces. The interface energy is against the bulk semiconductor and the strained contact, whose strain energy is the learned potential's, at the chemical potentials given, which are in the middle of any range that is left free, and against the pure element for any added atoms. That with no reservoir has each cell at the potentials that favour it least, of those that the two crystals allow with the difference between the two mixed elements held as given. A relaxation has settled once its forces are under 0.12 eV/Å and the next step promises under 0.03 eV, or once they are under 0.35 eV/Å and two steps have gained under 0.03 eV.", "check_against_measurements": {"summary": "The calculated electron barriers were compared with 84 published values, for cleanly laid metals and a few silicides on 16 semiconductors, and their difference between two semiconductors under one contact was 0.42 eV off (root mean square), or 0.38 eV without two partly finished cases. Diamond, SiC, GaN and ZnO were then set aside, as their barriers had been 0.6 to 1.2 eV off in separate checks of changing the contact, and on the other eleven it was 0.30 eV off, against 0.58 eV for predicting none, with barriers that were 0.16 eV too low on average, and nearly 0.4 eV on ZnS, ZnTe and CdTe. The difference between two contacts on one III–V crystal was worse than predicting none, and so was that between two nitrides or other such compounds on Si or Ge. On Ge, counting a later comparison, six of the seven contacts that were calculated under 0.35 eV measure 0.49 to 0.60. The ordered alloys, InAs, GaSb, AlSb, AlP, BP, BAs, BeTe, CdSe, the polar faces of CdS, compound contacts on any of these but Si and Ge, hole barriers, interface energies and the effect of changing the face are unchecked.", "properties": {"electron barrier": {"bar": "missed, with an error in a change of 0.42 eV, against a bar of 0.40 and 1.50 for predicting no change, once two partly finished cases are counted", "least_change_taken_as_resolved": "0.45 eV"}}, "failed": {"a barrier's change between two contacts on one III–V crystal": "an error in a change of 0.22 eV, against a bar of 0.40 and 0.17 for predicting no change", "a barrier's change between two nitrides or other such compounds on Si or Ge": "an error in a change of 0.36 eV, against a bar of 0.40 and 0.26 for predicting no change"}}, "notes": ["arsenic's chemical potential is against its layers as r²SCAN relaxed them, which lie much further apart than in grey arsenic", "every interface is clean and at 0 K; the search lets the outer 3 to 4 Å of each crystal mix, which for a reactive metal can take up most or all of the contact, as that may be only 11 Å thick", "the search is short and can miss the lowest arrangement, and the barriers have no image lowering or band bending", "the k-mesh is shifted to leave out the zone's centre, so states at a band's very edge aren't sampled; a negative barrier means that the Fermi level lies in the band, and its size is rough", "VASP supplied the band edges' small steps from the k-mesh to the true extrema, and the spin–orbit shift", "the two mixed elements' chemical potentials differ as the energies of formation of InAs and AlAs do, or as nearly as the contact allows", "InAlAs₂ is an ordered crystal, which stands for the alloy with equal parts"], "caution": "Some of these results are doubtful; see the notes after them.", "electron_barrier_eV": 0.72, "hole_barrier_eV": 0.64, "hse06_band_gap_eV": 1.36, "interface_energy_J_per_m2": 0.95, "interface_energy_with_no_reservoir_J_per_m2": 1.34, "values_are": "means over the cells", "cells_without_a_result": 0, "barrier_standard_error_eV": 0.14, "barrier_standard_error_is": "from the 0.14 eV by which such a contact's cells usually scatter", "chemical_potentials_against_the_elements_eV": {"In": -0.37, "Al": -0.85, "As": -0.37, "Pd": -0.4, "Ge": -0.8}, "cells": [{"contact_face": "(10-10)", "contact_strains_percent": [-1.7, -6.1], "area_angstrom2": 86.3, "formula": "Al20As40Ge25In24Pd57", "electron_barrier_eV": 0.72, "hole_barrier_eV": 0.64, "interface_energy_J_per_m2": 0.95, "depth_of_the_deepest_atom_whose_bonding_differs_from_the_bulks_angstrom": 4.6, "k_mesh": [4, 4, 1], "largest_force_eV_per_angstrom": 0.091, "relaxation_settled": true, "thickest_mixed_layer_angstrom": 2.1, "contact_atoms": 82, "contact_atoms_over_3.6_angstrom_from_the_semiconductors": 51, "structure_from_the_learned_potential": {"lattice_angstrom": [[4.156, 8.311, 0.0], [-8.311, 4.156, 0.0], [1.12, -1.861, 38.874]], "species": ["Pd", "Pd", "Pd", "Pd", "Ge", "Ge", "Ge", "Ge", "Pd", "Pd", "Pd", "Pd", "Pd", "Pd", "Pd", "In", "Ge", "In", "In", "Pd", "Pd", "Pd", "As", "As", "As", "As", "In", "Pd", "Al", "Al", "Al", "Al", "Al", "As", "As", "As", "As", "As", "As", "In", "In", "In", "In", "In", "As", "As", "As", "As", "As", "Al", "Al", "Al", "Al", "Al", "As", "As", "As", "As", "As", "In", "In", "In", "In", "In", "As", "As", "As", "As", "As", "Al", "Al", "Al", "Al", "Al", "As", "As", "As", "As", "As", "In", "In", "In", "In", "In", "As", "As", "As", "As", "As", "Al", "Al", "Al", "Al", "Al", "As", "As", "As", "As", "As", "In", "In", "In", "In", "In", "Pd", "Pd", "Pd", "Pd", "Pd", "Pd", "Pd", "Ge", "Ge", "Pd", "Ge", "Ge", "Pd", "Pd", "Ge", "Ge", "Ge", "Pd", "Pd", "Pd", "Ge", "Pd", "Pd", "Pd", "Pd", "Pd", "Pd", "Pd", "Pd", "Pd", "Ge", "Ge", "Ge", "Ge", "Pd", "Pd", "Pd", "Pd", "Pd", "Pd", "Pd", "Pd", "Ge", "Ge", "Ge", "Ge", "Pd", "Pd", "Pd", "Pd", "Ge", "Ge", "Ge", "Ge", "Pd", "Pd", "Pd", "Pd", "Pd", "Pd", "Pd", "Pd"], "cartesian_positions_angstrom": [[-5.528, 2.872, -13.342], [0.924, 4.874, -13.331], [-2.564, 3.925, -13.195], [-4.493, 9.88, -13.416], [-6.764, 6.709, -12.956], [-1.888, 1.516, -12.968], [-3.504, 7.683, -12.853], [-0.515, 8.834, -12.976], [-4.684, 5.551, -12.551], [-1.306, 6.507, -12.612], [-7.97, 4.471, -12.628], [1.635, 7.446, -12.531], [-0.492, 3.073, -11.537], [-2.419, 9.353, -11.362], [-3.743, 2.112, -11.198], [-5.905, 3.726, -10.765], [-4.659, 10.719, -11.167], [0.974, 5.3, -10.692], [-2.483, 5.138, -10.629], [-6.405, 6.338, -10.366], [-0.101, 0.134, -9.726], [-4.723, 8.533, -9.974], [-4.335, 6.102, -8.914], [-0.274, 10.33, -8.622], [-0.461, 6.18, -8.679], [0.542, 2.218, -8.309], [-1.848, 2.18, -9.402], [-2.81, 10.329, -8.582], [-4.18, 4.152, -7.306], [-4.113, 8.286, -7.469], [0.12, -0.018, -7.184], [0.01, 4.346, -7.142], [-0.027, 8.21, -7.311], [3.038, 6.397, -8.533], [-6.158, 4.14, -5.849], [-6.144, 8.331, -5.923], [2.09, 8.318, -5.937], [-2.111, 4.15, -5.91], [-2.106, 8.311, -5.958], [-2.078, 10.389, -4.298], [-6.233, 6.233, -4.298], [2.078, 6.233, -4.298], [-2.078, 2.078, -4.298], [-2.078, 6.233, -4.298], [-4.156, 2.078, -2.695], [-4.156, 6.233, -2.695], [-4.156, 10.389, -2.695], [0.0, 2.078, -2.695], [0.0, 6.233, -2.695], [-4.156, 4.156, -1.348], [-4.156, 8.311, -1.348], [0.0, 0.0, -1.348], [0.0, 4.156, -1.348], [0.0, 8.311, -1.348], [-6.233, 4.156, 0.0], [-6.233, 8.311, 0.0], [2.078, 8.311, 0.0], [-2.078, 4.156, 0.0], [-2.078, 8.311, 0.0], [-2.078, 10.389, 1.603], [-6.233, 6.233, 1.603], [2.078, 6.233, 1.603], [-2.078, 2.078, 1.603], [-2.078, 6.233, 1.603], [-4.156, 2.078, 3.206], [-4.156, 6.233, 3.206], [-4.156, 10.389, 3.206], [0.0, 2.078, 3.206], [0.0, 6.233, 3.206], [-4.156, 4.156, 4.554], [-4.156, 8.311, 4.554], [0.0, 0.0, 4.554], [0.0, 4.156, 4.554], [0.0, 8.311, 4.554], [-6.23, 4.176, 5.911], [-6.238, 8.304, 5.906], [2.077, 8.297, 5.91], [-2.083, 4.154, 5.906], [-2.072, 8.284, 5.888], [-2.054, 10.375, 7.455], [-2.065, 2.07, 7.5], [-2.101, 6.226, 7.517], [2.035, 6.219, 7.521], [-6.215, 6.249, 7.541], [-4.132, 10.308, 9.033], [0.004, 10.358, 9.101], [-0.004, 2.123, 9.127], [-0.049, 6.246, 9.156], [-4.14, 6.239, 9.178], [-4.141, 12.406, 10.28], [-4.129, 4.105, 10.445], [-0.099, 8.329, 10.514], [0.007, 4.19, 10.537], [-4.133, 8.336, 10.537], [2.107, 8.102, 11.605], [-6.257, 4.104, 11.663], [2.081, 4.224, 11.901], [-2.095, 4.123, 11.928], [-2.113, 8.37, 12.012], [-1.309, 1.675, 13.172], [-6.145, 6.127, 13.304], [-2.452, 6.227, 13.618], [-2.341, 10.601, 13.56], [2.129, 6.322, 13.613], [-0.254, 4.041, 14.108], [-3.34, 3.255, 14.165], [0.41, 1.438, 15.327], [-4.605, 6.577, 15.411], [1.75, 8.713, 15.387], [-1.354, 7.788, 15.611], [-4.258, 11.061, 15.466], [-0.345, 10.01, 15.742], [-3.606, 8.777, 15.758], [-5.582, 3.931, 15.755], [1.535, 3.667, 15.82], [-1.587, 2.798, 15.928], [0.792, 6.012, 15.93], [-2.246, 5.15, 16.114], [2.307, 7.295, 17.447], [-7.33, 4.095, 17.495], [-4.258, 5.221, 17.637], [-2.261, 10.08, 17.619], [-5.365, 9.07, 17.627], [-3.4, 2.948, 17.74], [-0.923, 6.389, 17.83], [-6.391, 6.367, 17.8], [-0.212, 4.006, 17.849], [0.204, 8.562, 17.856], [-1.067, 1.3, 17.867], [-3.162, 7.395, 17.86], [-4.376, 11.23, 19.351], [1.019, 6.146, 19.37], [-5.539, 3.942, 19.372], [-2.414, 5.036, 19.414], [-3.587, 8.944, 19.757], [1.55, 3.774, 19.793], [-0.498, 10.007, 19.786], [-1.548, 2.792, 19.853], [1.757, 8.716, 20.245], [-1.349, 7.574, 20.119], [0.596, 1.358, 20.178], [-4.664, 6.561, 20.175], [2.778, 5.521, 21.465], [-0.382, 4.65, 21.462], [-2.548, 10.765, 21.496], [-3.594, 3.522, 21.531], [3.652, 7.978, 21.851], [0.619, 6.941, 21.816], [-5.789, 4.804, 21.823], [-2.561, 5.83, 21.827], [-1.21, 2.04, 22.243], [-0.276, 9.219, 22.165], [-6.603, 7.091, 22.208], [-3.252, 8.129, 22.115], [-3.13, 2.284, 23.842], [-2.097, 9.468, 23.876], [0.058, 3.259, 24.053], [-5.128, 8.387, 23.723], [1.838, 8.221, 23.828], [-1.195, 7.106, 23.874], [-7.581, 5.026, 24.106], [-4.376, 5.991, 23.724], [-4.252, 10.668, 23.864], [1.097, 5.503, 23.85], [-5.322, 3.386, 23.877], [-2.05, 4.461, 23.906]]}, "structure_relaxed_in_r2scan": {"lattice_angstrom": [[4.156, 8.311, 0.0], [-8.311, 4.156, 0.0], [1.107, -1.897, 38.867]], "species": ["Pd", "Pd", "Pd", "Pd", "Ge", "Ge", "Ge", "Ge", "Pd", "Pd", "Pd", "Pd", "Pd", "Pd", "Pd", "In", "Ge", "In", "In", "Pd", "Pd", "Pd", "As", "As", "As", "As", "In", "Pd", "Al", "Al", "Al", "Al", "Al", "As", "As", "As", "As", "As", "As", "In", "In", "In", "In", "In", "As", "As", "As", "As", "As", "Al", "Al", "Al", "Al", "Al", "As", "As", "As", "As", "As", "In", "In", "In", "In", "In", "As", "As", "As", "As", "As", "Al", "Al", "Al", "Al", "Al", "As", "As", "As", "As", "As", "In", "In", "In", "In", "In", "As", "As", "As", "As", "As", "Al", "Al", "Al", "Al", "Al", "As", "As", "As", "As", "As", "In", "In", "In", "In", "In", "Pd", "Pd", "Pd", "Pd", "Pd", "Pd", "Pd", "Ge", "Ge", "Pd", "Ge", "Ge", "Pd", "Pd", "Ge", "Ge", "Ge", "Pd", "Pd", "Pd", "Ge", "Pd", "Pd", "Pd", "Pd", "Pd", "Pd", "Pd", "Pd", "Pd", "Ge", "Ge", "Ge", "Ge", "Pd", "Pd", "Pd", "Pd", "Pd", "Pd", "Pd", "Pd", "Ge", "Ge", "Ge", "Ge", "Pd", "Pd", "Pd", "Pd", "Ge", "Ge", "Ge", "Ge", "Pd", "Pd", "Pd", "Pd", "Pd", "Pd", "Pd", "Pd"], "cartesian_positions_angstrom": [[-5.522, 2.875, -13.34], [0.95, 4.904, -13.308], [-2.589, 3.932, -13.135], [-4.494, 9.914, -13.438], [-6.778, 6.72, -12.927], [-1.89, 1.551, -12.954], [-3.562, 7.698, -12.858], [-0.506, 8.83, -13.005], [-4.7, 5.569, -12.534], [-1.337, 6.539, -12.635], [-7.994, 4.49, -12.621], [1.666, 7.5, -12.465], [-0.486, 3.119, -11.523], [-2.422, 9.331, -11.398], [-3.799, 2.01, -11.183], [-5.899, 3.722, -10.762], [-4.584, 10.696, -11.167], [1.033, 5.304, -10.669], [-2.385, 5.216, -10.558], [-6.44, 6.305, -10.368], [-0.173, 0.158, -9.742], [-4.71, 8.45, -9.983], [-4.325, 6.07, -8.924], [-0.291, 10.339, -8.572], [-0.417, 6.197, -8.666], [0.464, 2.212, -8.311], [-1.901, 2.249, -9.42], [-2.822, 10.348, -8.642], [-4.195, 4.162, -7.288], [-4.1, 8.294, -7.483], [0.112, -0.041, -7.224], [0.004, 4.347, -7.141], [-0.018, 8.214, -7.287], [3.023, 6.355, -8.545], [-6.181, 4.147, -5.852], [-6.137, 8.324, -5.934], [2.102, 8.308, -5.936], [-2.116, 4.156, -5.9], [-2.1, 8.3, -5.94], [-2.078, 10.389, -4.298], [-6.233, 6.233, -4.298], [2.078, 6.233, -4.298], [-2.078, 2.078, -4.298], [-2.078, 6.233, -4.298], [-4.156, 2.078, -2.695], [-4.156, 6.233, -2.695], [-4.156, 10.389, -2.695], [0.0, 2.078, -2.695], [0.0, 6.233, -2.695], [-4.156, 4.156, -1.348], [-4.156, 8.311, -1.348], [0.0, 0.0, -1.348], [0.0, 4.156, -1.348], [0.0, 8.311, -1.348], [-6.233, 4.156, 0.0], [-6.233, 8.311, 0.0], [2.078, 8.311, 0.0], [-2.078, 4.156, 0.0], [-2.078, 8.311, 0.0], [-2.078, 10.389, 1.603], [-6.233, 6.233, 1.603], [2.078, 6.233, 1.603], [-2.078, 2.078, 1.603], [-2.078, 6.233, 1.603], [-4.156, 2.078, 3.206], [-4.156, 6.233, 3.206], [-4.156, 10.389, 3.206], [0.0, 2.078, 3.206], [0.0, 6.233, 3.206], [-4.156, 4.156, 4.554], [-4.156, 8.311, 4.554], [0.0, 0.0, 4.554], [0.0, 4.156, 4.554], [0.0, 8.311, 4.554], [-6.229, 4.181, 5.907], [-6.237, 8.311, 5.908], [2.077, 8.303, 5.91], [-2.083, 4.157, 5.904], [-2.073, 8.292, 5.886], [-2.048, 10.383, 7.457], [-2.066, 2.076, 7.507], [-2.099, 6.232, 7.516], [2.038, 6.225, 7.527], [-6.216, 6.252, 7.543], [-4.124, 10.324, 9.027], [-0.001, 10.374, 9.102], [-0.003, 2.131, 9.125], [-0.05, 6.261, 9.146], [-4.138, 6.246, 9.171], [-4.14, 12.418, 10.293], [-4.149, 4.121, 10.458], [-0.1, 8.342, 10.515], [0.001, 4.206, 10.531], [-4.111, 8.348, 10.53], [2.105, 8.113, 11.61], [-6.269, 4.146, 11.689], [2.089, 4.271, 11.845], [-2.105, 4.14, 11.92], [-2.099, 8.39, 12.021], [-1.281, 1.671, 13.181], [-6.16, 6.223, 13.284], [-2.53, 6.228, 13.589], [-2.338, 10.633, 13.595], [2.15, 6.328, 13.618], [-0.293, 4.025, 14.112], [-3.328, 3.244, 14.142], [0.426, 1.431, 15.353], [-4.602, 6.573, 15.396], [1.741, 8.671, 15.384], [-1.368, 7.787, 15.592], [-4.253, 11.07, 15.508], [-0.341, 10.003, 15.723], [-3.634, 8.774, 15.702], [-5.526, 3.932, 15.812], [1.547, 3.677, 15.788], [-1.61, 2.764, 15.926], [0.768, 6.001, 15.925], [-2.254, 5.123, 16.099], [2.267, 7.301, 17.476], [-7.319, 4.117, 17.519], [-4.242, 5.238, 17.655], [-2.273, 10.098, 17.6], [-5.369, 9.095, 17.594], [-3.408, 2.96, 17.746], [-0.943, 6.39, 17.808], [-6.372, 6.397, 17.784], [-0.226, 4.002, 17.834], [0.175, 8.575, 17.848], [-1.082, 1.305, 17.853], [-3.17, 7.425, 17.84], [-4.373, 11.185, 19.349], [1.007, 6.107, 19.361], [-5.521, 3.925, 19.394], [-2.395, 5.024, 19.422], [-3.566, 8.924, 19.764], [1.52, 3.737, 19.792], [-0.488, 10.002, 19.789], [-1.55, 2.773, 19.859], [1.764, 8.686, 20.225], [-1.341, 7.572, 20.108], [0.596, 1.319, 20.148], [-4.666, 6.561, 20.178], [2.779, 5.451, 21.44], [-0.376, 4.634, 21.461], [-2.554, 10.745, 21.494], [-3.578, 3.509, 21.533], [3.644, 7.959, 21.834], [0.623, 6.933, 21.798], [-5.793, 4.78, 21.816], [-2.554, 5.823, 21.821], [-1.192, 2.017, 22.245], [-0.28, 9.205, 22.154], [-6.628, 7.045, 22.208], [-3.236, 8.117, 22.126], [-3.136, 2.282, 23.842], [-2.104, 9.486, 23.883], [0.042, 3.254, 24.085], [-5.145, 8.378, 23.702], [1.825, 8.227, 23.832], [-1.187, 7.111, 23.846], [-7.592, 5.032, 24.147], [-4.391, 5.988, 23.68], [-4.277, 10.681, 23.851], [1.096, 5.51, 23.834], [-5.326, 3.399, 23.88], [-2.063, 4.469, 23.915]]}}], "notes_on_the_results": {"notes": ["in its cell the two crystals have mixed, so the interface isn't abrupt: the barrier there is that of the mixed layer found, and not of the contact's own crystal and face, and the interface energy includes the heat of that reaction, as far as this thin cell and short search let it go", "the search could add or remove atoms at the chemical potentials given, as if from a reservoir, and the interface energy includes what that gained; had the two crystals been their only source, with pure elements left over or the alloy's proportions shifted, the same cells would give 1.34 J/m², or less if those elements reacted in turn", "along (001) this ordered alloy is a stack of pure planes, and the search tried only three of each face's four endings, so which parent compound's layer meets the contact, and a surplus of up to a plane, may come from that limit or from only a slight preference"]}, "run_times": ["structure search with the learned potential PET-MAD (166 atoms): 837 s on 16 vCPUs (AMD EPYC).", "r²SCAN relaxation in our DFT code (166 atoms): 296 s on 16 vCPUs (Intel Xeon).", "r²SCAN single point in our DFT code (166 atoms): 562 s on 60 vCPUs (Intel Xeon)."]}